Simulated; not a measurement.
{"formula": "Cs2HgSn3S8", "space_group": "P2_12_12_1", "property": "refractive index and optical absorption", "method": {"name": "r²SCAN+rVV10 by independent particles, moved to HSE06's gap, without excitons, local fields, phonons or spin–orbit coupling", "program": "dft", "known_error": "In our tests on 54 crystals with direct gaps over 1.2 eV, it missed the refractive index measured below the gap by 3% on average, while Abbe numbers were about a quarter too high, and absorption near the edge was often only half the measured."}, "notes": ["If p, d or f levels of Hg form a band edge, spin–orbit coupling mixes them, which can shrink the spread between polarisations.", "The onsets share the error of HSE06's gap. In our tests on 150 semiconductors to which it gave 1 to 4 eV, HSE06 missed the measured gap by 0.3 eV on average, and was up to about 1 eV too narrow in ionic ones.", "The remaining notes are on the crystal's structure and ground state.", "The gap in r²SCAN+rVV10 is typically 20 to 30% too narrow, by our tests."], "structure": {"cell": {"a": 7.676, "b": 12.216, "c": 17.966}, "sites": [["Cs", "4a", 0.2353, 0.1836, 0.1594], ["Cs", "4a", 0.2468, 0.1297, 0.5515], ["Hg", "4a", 0.0262, 0.9956, 0.3488], ["Sn", "4a", 0.0147, 0.4787, 0.653], ["Sn", "4a", 0.2318, 0.4242, 0.9845], ["Sn", "4a", 0.2364, 0.4487, 0.322], ["S", "4a", 0.0059, 0.1013, 0.7385], ["S", "4a", 0.0018, 0.614, 0.5518], ["S", "4a", 0.0246, 0.8815, 0.2283], ["S", "4a", 0.0334, 0.8687, 0.4617], ["S", "4a", 0.2305, 0.8625, 0.8528], ["S", "4a", 0.2316, 0.6282, 0.1594], ["S", "4a", 0.2365, 0.6178, 0.9506], ["S", "4a", 0.2421, 0.6422, 0.3575]], "relaxed_in": "r²SCAN+rVV10", "starting_structure": "a measured one from the Crystallography Open Database"}, "values": {"refractive_index_at_long_wavelengths": 2.24, "electronic_permittivity": 5.01, "refractive_index_at_589_nm": 2.38, "refractive_index_at_589_nm_by_polarisation": {"along a": 2.39, "along b": 2.36, "along c": 2.4}, "birefringence_at_long_wavelengths": 0.037, "birefringence_at_589_nm": 0.043, "abbe_number": null, "onset_of_direct_absorption_at_1_per_μm_eV": 2.65, "onset_above_band_gap_eV": 0.05, "onset_of_direct_absorption_at_10_per_μm_eV": 3.45, "direct_absorption_at_589_nm_per_μm": 0, "efficiency_of_an_ideal_solar_cell_0.5_μm_thick_by_direct_absorption_percent": 9.3}, "ground_state": {"method": "r²SCAN+rVV10", "program": "dft", "energy_above_hull_meV_per_atom": 3, "magnetic_order": "none"}, "notes_on_the_results": {"notes": ["Every transition is moved up by 0.61 eV, which makes the least direct gap 2.60 eV, as in HSE06. That is also its band gap.", "The transition across r²SCAN+rVV10's least direct gap, at Γ, is allowed: its Kane energy 2|p|²/m is 2.31 eV, as a mean over polarisations (0.00 along a, 4.3 along b and 2.6 along c). That is summed over the 2 transitions within about 0.03 eV of the lowest.", "Some polarisation reaches 1 per μm at 2.62 eV, and at 2.81 eV all of them do, a spread of 0.19 eV. By axis, it is first reached at 2.81 eV along a, 2.62 eV along b and 2.65 eV along c.", "Up to 10 eV, the mean ε₂, smoothed by 0.1 eV, has peaks of 4.5 at 4.4 eV and 6.5 at 7.5 eV.", "The mean index rises by 0.1583 from 656 to 486 nm, for an Abbe number of 8.7, which doesn't count, since the crystal absorbs at or near those wavelengths.", "Sunlight (AM1.5G) offers 5.0 mA/cm² above the band gap of 2.60 eV, of which a film 500 nm thick on a mirror, with no reflection at its front, absorbs 4.4. With only the radiative loss of a perfect absorber with that gap, a film's efficiency would be 9.3%."]}, "run_times": {"this_property": ["HSE06 single point with band energies (56 atoms, 4 k-points, bands at 6 k-points): 2.0 min on 32 vCPUs (AMD EPYC).", "r²SCAN+rVV10 single point with independent-particle optics (56 atoms, 12 k-points, 293 empty bands, k·p interpolation between the k-points): 25 min on 32 vCPUs (Intel Xeon).", "r²SCAN+rVV10 single point with independent-particle optics (56 atoms, 12 k-points, 1 k-point for the optics, 104 empty bands): 72 s on 16 vCPUs (AMD EPYC).", "Together these used 15 vCPU-hours."]}}